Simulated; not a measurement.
{"material": "amorphous SiO₂/largely crystalline HfO₂ with an oxide layer of 75% Nb and 25% Th", "family": "dipole layers between amorphous silica and largely crystalline hafnia", "design": {"dopant": "Nb", "codopant": "Th", "share": 25}, "added_cations_1e14_per_cm2": {"Nb": 5.44, "Th": 1.81}, "method": "Learned potentials made this structure. NEP89 quenched the two films, and PET-MAD relaxed them, and then, with every mass set to 25 u, melted the middle of the stack at 5000 K, held it at 3200 K for 4.5 ps, cooled it to 1400 K in 9 ps and then to 100 K, and relaxed it. r²SCAN at 500 eV (PAW, Γ point, dipole correction) then relaxed it for up to 12 steps, towards 0.12 eV/Å. Atoms tagged 0 stayed where the potentials put them, and those tagged 2 moved as one body. The undoped stacks' and crystalline oxides' values were calculated beforehand in the DFT code, with the same PAW files. A threshold shift is the vacuum step of a blank, which is the same stack with a layer of HfO₂, less this stack's.", "check_against_measurements": "This method missed its check: for six elements, differences between mean shifts were 0.32 V off, where 0.25 was allowed and predicting no change gives 0.44. That supports a large change's direction, and not its size. The other quantities are unchecked. No measured shift was compared for Nb. No measured shift was compared for Th.", "limits": "There is no silicon channel, gate metal or fixed charge, and the layer was put at the interface by hand. The potentials have no explicit long-range electrostatics. PET-MAD's energies favour large dipoles more than r²SCAN's do, so it probably exaggerates differences between layers. The slab's free faces can set its gap. The melt's height is fixed by an assumed volume for each oxide, which the added thickness mostly repeats.", "note": "This is one small glass. Its step scatters from glass to glass by 0.6 to 1.2 V, depending on the layer, so only the mean of many is a prediction. A state's shares are as the DFT code divides it among the atoms, and another division would give other shares.", "zero_of_the_shifts": "The blank only adds HfO₂ to HfO₂, which should shift nothing, yet its vacuum step lies 0.26 ± 0.05 V from that of the stack with no layer, for an unknown cause. So the zero of these shifts is unsure by about that much, and those from the blank were mostly more negative than the measured ones. This layer's mean shift is negative from the blank and positive from the stack with no layer, so the calculation doesn't show which way it moves a threshold.", "threshold_shift_of_all_cells_V": {"mean": -0.131, "standard_error": 0.058, "cells": 126, "mean_from_the_stack_with_no_layer": 0.15}, "r2SCAN": {"vacuum_step_hafnia_less_silica_eV": -1.761, "slab_gap_eV": 3.177, "highest_filled_state_shares": {"Si": 0.01, "O": 0.95, "Hf": 0.02, "Nb": 0.01, "Th": 0.01}, "lowest_empty_state_shares": {"Si": 0.01, "O": 0.3, "Hf": 0.01, "Nb": 0.67, "Th": 0.0}, "threshold_shift_V": 0.369, "largest_force_left_eV_per_angstrom": 0.668, "dopants": {"Nb": {"effective_coordination_number": 4.81, "oxygen_bond_angstrom": 1.93, "share_of_its_oxygens_on_Si": 0.37, "share_of_its_oxygens_on_Hf": 0.41}, "Th": {"effective_coordination_number": 6.12, "oxygen_bond_angstrom": 2.365, "share_of_its_oxygens_on_Si": 0.27, "share_of_its_oxygens_on_Hf": 0.55}}, "Si_O_Si_bridges": 42, "oxygens_on_one_Si": 12, "O_O_bonds": 0}, "structure_from_the_learned_potentials": {"cell_angstrom": [10.5, 10.5, 30.0], "elements": "Si O O O O O O O O O Si Si O Si O O O O O Si O O Si Si Si O O Si O O O O O Si Si Si Si O O O Si O Si O O Si O Si O O O O O O O Si Si O O Si O Si Si O O Si O O O O O Si Hf Hf O Hf Hf O O O Hf O Hf O O O O O O O O O O O Hf Hf O O O O O O O O O O O Hf O O O Hf O Hf Hf O Hf O O Hf O Hf Hf O O Hf O O Hf O O Hf Hf O Hf O O O Hf O Hf O O Hf O O Nb O O Nb O Th O O O Th O O O O O O O Nb O Nb O O O Nb Nb", "tags": "010010000000111110100001100110100011110101010110101010110010011000011110111212122212222222211122112221121221121212111212122211122111212111121221111111111111111111111111111", "positions_angstrom": [[1.001, 0.464, 6.406], [0.65, 9.216, 10.158], [0.733, 9.462, 5.779], [10.414, 1.648, 6.064], [4.221, 8.425, 16.697], [9.079, 9.995, 8.743], [3.467, 5.588, 7.618], [7.79, 6.24, 5.418], [2.524, 7.428, 5.793], [0.857, 7.606, 7.731], [3.625, 1.691, 6.87], [9.263, 5.832, 6.0], [0.727, 2.201, 12.998], [3.087, 8.955, 15.613], [6.307, 2.852, 12.351], [8.79, 1.618, 12.505], [6.523, 5.636, 12.175], [1.061, 4.887, 7.967], [0.111, 10.184, 12.579], [0.24, 6.236, 8.361], [2.949, 3.075, 7.356], [9.174, 3.035, 8.097], [0.988, 7.881, 6.128], [7.078, 6.029, 10.679], [2.904, 4.901, 11.349], [4.939, 6.402, 5.47], [7.831, 2.153, 6.04], [10.312, 1.222, 12.101], [0.172, 6.218, 9.96], [4.55, 7.909, 7.55], [4.763, 1.916, 10.39], [6.599, 3.22, 8.097], [0.977, 0.293, 8.012], [2.572, 4.368, 8.23], [7.391, 1.81, 11.755], [0.046, 10.469, 9.318], [9.845, 6.372, 11.354], [6.513, 0.444, 12.04], [10.41, 6.859, 5.408], [2.332, 8.904, 12.142], [3.802, 6.824, 6.585], [7.806, 2.237, 10.24], [9.294, 2.764, 6.474], [7.682, 4.77, 9.849], [5.089, 1.95, 6.202], [6.04, 9.575, 11.355], [2.784, 4.307, 9.824], [7.906, 3.385, 9.075], [3.346, 6.492, 11.412], [3.947, 0.714, 8.103], [3.87, 1.739, 13.036], [9.305, 6.053, 7.625], [10.49, 1.175, 10.444], [6.349, 5.993, 7.58], [9.612, 5.056, 12.251], [4.727, 2.547, 11.943], [7.565, 9.588, 9.074], [6.233, 4.165, 5.643], [0.092, 7.555, 12.176], [6.339, 5.727, 5.973], [6.504, 0.295, 8.848], [4.966, 0.638, 9.374], [0.758, 8.949, 11.754], [2.498, 0.951, 5.958], [7.126, 8.416, 8.055], [6.422, 2.822, 6.51], [9.533, 4.225, 5.748], [8.384, 6.924, 10.939], [5.933, 6.872, 9.858], [4.762, 9.83, 10.353], [7.393, 9.141, 10.599], [5.906, 7.376, 8.285], [1.842, 2.604, 20.455], [8.884, 2.509, 20.433], [3.711, 1.598, 20.733], [8.867, 6.967, 24.163], [5.476, 8.272, 20.489], [1.864, 8.221, 22.579], [3.657, 9.455, 20.95], [1.867, 0.246, 22.774], [3.616, 9.633, 23.062], [5.366, 8.221, 22.581], [7.323, 5.36, 19.095], [0.12, 5.817, 24.587], [3.616, 3.01, 24.534], [8.867, 5.494, 22.777], [0.116, 8.257, 24.536], [5.365, 2.97, 22.577], [7.112, 3.009, 24.533], [7.116, 8.259, 24.538], [3.618, 0.57, 24.587], [3.653, 4.164, 20.89], [5.188, 4.298, 18.72], [8.928, 3.963, 19.059], [3.617, 4.382, 23.062], [0.116, 9.632, 23.065], [0.199, 1.752, 16.577], [0.248, 7.642, 17.327], [0.117, 3.008, 24.532], [7.116, 0.57, 24.592], [1.867, 2.972, 22.578], [6.917, 6.922, 20.429], [8.837, 1.609, 18.353], [3.617, 5.819, 24.59], [7.073, 1.589, 20.278], [8.866, 8.221, 22.581], [5.368, 0.246, 22.773], [8.711, 8.273, 20.388], [1.525, 6.382, 19.924], [5.365, 5.496, 22.774], [5.808, 4.16, 15.087], [7.116, 9.632, 23.067], [6.879, 1.724, 16.663], [1.868, 6.966, 24.161], [5.352, 2.868, 20.395], [6.567, 6.966, 14.988], [7.102, 0.451, 18.376], [8.866, 0.245, 22.778], [2.372, 10.323, 16.065], [5.367, 1.717, 24.161], [5.469, 9.63, 18.961], [8.866, 1.717, 24.162], [5.366, 6.967, 24.163], [7.115, 5.82, 24.587], [0.102, 1.453, 20.346], [3.708, 0.251, 19.233], [6.43, 6.861, 17.885], [0.117, 0.569, 24.588], [1.868, 1.718, 24.161], [3.938, 7.056, 19.98], [0.13, 8.981, 20.809], [2.006, 8.204, 20.442], [7.115, 4.383, 23.062], [0.116, 4.019, 20.947], [0.118, 4.382, 23.062], [2.613, 5.896, 17.34], [7.008, 4.168, 20.81], [7.004, 9.534, 16.731], [0.121, 5.159, 19.193], [1.869, 5.496, 22.771], [9.253, 3.211, 16.797], [3.612, 8.26, 24.533], [8.866, 2.971, 22.579], [3.345, 5.348, 19.112], [1.838, 3.962, 19.011], [0.148, 5.963, 14.678], [5.678, 3.094, 16.922], [1.724, 3.839, 14.847], [2.188, 9.361, 18.84], [1.086, 6.463, 16.303], [5.202, 1.714, 18.563], [0.286, 0.186, 18.154], [1.63, 4.725, 12.274], [4.149, 6.313, 13.905], [10.446, 4.82, 17.182], [2.401, 1.812, 14.767], [2.126, 1.399, 18.753], [2.064, 7.761, 15.266], [7.14, 9.408, 21.033], [8.649, 9.597, 18.887], [7.32, 4.263, 17.251], [9.369, 3.558, 14.847], [9.093, 6.505, 19.397], [5.831, 5.561, 13.943], [4.189, 4.085, 11.938], [3.761, 7.851, 12.713], [3.951, 9.088, 14.244], [5.513, 8.374, 12.291], [4.052, 2.594, 16.217], [0.234, 4.343, 13.724], [6.056, 8.015, 16.544]]}, "structure_after_r2SCAN": {"cell_angstrom": [10.5, 10.5, 30.0], "elements": "Si O O O O O O O O O Si Si O Si O O O O O Si O O Si Si Si O O Si O O O O O Si Si Si Si O O O Si O Si O O Si O Si O O O O O O O Si Si O O Si O Si Si O O Si O O O O O Si Hf Hf O Hf Hf O O O Hf O Hf O O O O O O O O O O O Hf Hf O O O O O O O O O O O Hf O O O Hf O Hf Hf O Hf O O Hf O Hf Hf O O Hf O O Hf O O Hf Hf O Hf O O O Hf O Hf O O Hf O O Nb O O Nb O Th O O O Th O O O O O O O Nb O Nb O O O Nb Nb", "tags": "010010000000111110100001100110100011110101010110101010110010011000011110111212122212222222211122112221121221121212111212122211122111212111121221111111111111111111111111111", "positions_angstrom": [[1.001, 0.464, 6.406], [0.672, 9.224, 10.149], [0.733, 9.462, 5.779], [10.414, 1.648, 6.064], [4.478, 8.59, 16.504], [9.079, 9.995, 8.743], [3.467, 5.588, 7.618], [7.79, 6.24, 5.418], [2.524, 7.428, 5.793], [0.857, 7.606, 7.731], [3.625, 1.691, 6.87], [9.263, 5.832, 6.0], [0.865, 2.205, 12.907], [3.299, 8.918, 15.404], [6.396, 2.866, 12.296], [8.865, 1.609, 12.481], [6.726, 5.7, 12.146], [1.061, 4.887, 7.967], [0.195, 10.211, 12.581], [0.24, 6.236, 8.361], [2.949, 3.075, 7.356], [9.174, 3.035, 8.097], [0.988, 7.881, 6.128], [7.143, 6.068, 10.604], [3.044, 4.943, 11.26], [4.939, 6.402, 5.47], [7.831, 2.153, 6.04], [10.385, 1.228, 12.068], [0.272, 6.246, 9.955], [4.55, 7.909, 7.55], [4.844, 1.976, 10.304], [6.599, 3.22, 8.097], [0.977, 0.293, 8.012], [2.572, 4.368, 8.23], [7.452, 1.778, 11.737], [0.049, 10.466, 9.306], [9.88, 6.441, 11.286], [6.552, 0.434, 12.054], [10.41, 6.859, 5.408], [2.362, 8.857, 12.136], [3.802, 6.824, 6.585], [7.85, 2.218, 10.223], [9.294, 2.764, 6.474], [7.727, 4.778, 9.827], [5.089, 1.95, 6.202], [6.0, 9.57, 11.386], [2.868, 4.302, 9.784], [7.906, 3.385, 9.075], [3.317, 6.544, 11.43], [3.947, 0.714, 8.103], [3.927, 1.833, 12.885], [9.305, 6.053, 7.625], [10.524, 1.179, 10.42], [6.349, 5.993, 7.58], [9.684, 5.107, 12.168], [4.83, 2.618, 11.827], [7.565, 9.588, 9.074], [6.233, 4.165, 5.643], [0.063, 7.61, 12.162], [6.339, 5.727, 5.973], [6.504, 0.295, 8.848], [4.98, 0.649, 9.36], [0.8, 8.968, 11.74], [2.498, 0.951, 5.958], [7.126, 8.416, 8.055], [6.422, 2.822, 6.51], [9.533, 4.225, 5.748], [8.456, 6.98, 10.768], [5.932, 6.862, 9.852], [4.744, 9.883, 10.377], [7.343, 9.135, 10.595], [5.906, 7.376, 8.285], [2.438, 2.379, 19.974], [9.499, 2.314, 19.991], [4.273, 1.267, 20.3], [9.461, 6.629, 23.694], [6.115, 7.85, 19.983], [2.457, 7.884, 22.109], [4.286, 9.118, 20.476], [2.46, -0.091, 22.304], [4.21, 9.296, 22.593], [5.96, 7.884, 22.111], [7.882, 5.131, 18.757], [0.713, 5.48, 24.117], [4.21, 2.673, 24.064], [9.46, 5.157, 22.308], [0.71, 7.919, 24.066], [5.958, 2.633, 22.108], [7.706, 2.672, 24.063], [7.709, 7.922, 24.069], [4.211, 0.233, 24.118], [4.208, 3.818, 20.436], [5.73, 3.929, 18.348], [9.494, 3.758, 18.588], [4.21, 4.044, 22.593], [0.71, 9.294, 22.596], [0.588, 1.599, 16.123], [1.229, 6.65, 17.212], [0.711, 2.671, 24.062], [7.709, 0.232, 24.122], [2.46, 2.634, 22.108], [7.596, 6.566, 20.247], [9.41, 1.364, 18.019], [4.211, 5.482, 24.12], [7.678, 1.309, 19.886], [9.459, 7.884, 22.111], [5.962, -0.092, 22.304], [9.303, 8.0, 19.955], [2.159, 6.02, 19.546], [5.959, 5.158, 22.304], [6.129, 4.013, 14.869], [7.71, 9.295, 22.598], [7.553, 1.676, 16.345], [2.462, 6.629, 23.691], [5.931, 2.502, 19.974], [6.646, 6.937, 15.05], [7.69, 0.243, 18.006], [9.459, -0.092, 22.308], [2.278, 10.05, 15.89], [5.961, 1.38, 23.691], [6.041, 9.274, 18.455], [9.46, 1.38, 23.693], [5.959, 6.63, 23.694], [7.708, 5.483, 24.118], [0.709, 1.221, 19.912], [4.267, -0.077, 18.807], [6.796, 6.793, 17.891], [0.711, 0.232, 24.118], [2.461, 1.381, 23.691], [4.481, 6.726, 19.627], [0.71, 8.668, 20.371], [2.611, 7.861, 20.013], [7.708, 4.045, 22.593], [0.681, 3.787, 20.45], [0.711, 4.045, 22.592], [3.597, 5.43, 16.741], [7.605, 3.839, 20.374], [7.456, 9.416, 16.349], [0.685, 5.015, 18.6], [2.463, 5.159, 22.301], [9.573, 2.956, 16.457], [4.206, 7.923, 24.063], [9.459, 2.634, 22.109], [3.914, 5.034, 18.683], [2.398, 3.712, 18.502], [0.551, 5.917, 14.375], [6.158, 2.921, 16.556], [2.021, 3.9, 14.752], [2.667, 9.111, 18.484], [1.9, 5.774, 15.781], [5.796, 1.335, 18.174], [0.841, -0.01, 17.806], [1.748, 4.612, 12.113], [4.346, 6.124, 13.791], [11.021, 4.378, 16.693], [2.611, 1.76, 14.676], [2.751, 1.161, 18.272], [2.644, 7.519, 14.816], [7.7, 9.113, 20.532], [9.253, 9.317, 18.416], [7.769, 4.205, 16.886], [9.536, 3.5, 14.545], [9.611, 6.29, 18.89], [6.062, 5.552, 13.881], [4.366, 4.17, 11.79], [3.733, 7.803, 12.848], [4.052, 9.422, 14.069], [5.473, 8.326, 12.279], [4.535, 2.275, 15.953], [0.39, 4.284, 13.461], [6.322, 8.064, 16.578]]}, "run_times": ["melt and quench of 2 cells with the learned potential PET-MAD, 64 runs (171 atoms): 2,318 to 5,538 s each on 4 vCPUs (AMD EPYC, Intel Xeon).", "r²SCAN relaxation, 128 runs (171 atoms): 137 to 704 s each on 16 vCPUs (AMD EPYC, Intel Xeon).", "HSE06 single point, 4 runs (171 atoms): 494 to 1,164 s each on 16 vCPUs (AMD EPYC, Intel Xeon)."]}